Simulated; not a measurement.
{"formula": "Pd3AuSb8", "space_group": "R-3", "property": "relaxed structure and formation energy", "method": {"name": "r²SCAN", "program": "dft", "known_error": "On compounds other than oxides and halides in our tests, it missed measured formation enthalpies by 0.06 eV per atom and volumes by 1.6% on average. Its competing phases and elements may have used any of our builds. Put on one zero, their energies agreed within 0.13 meV per atom in nine of ten, but about one magnetic run in fifty ended in another state."}, "notes": ["A learned potential took the relaxation's first steps, and DFT finished it. No distortion of lower symmetry was looked for, except any that an order of spins or orbitals brings, so the crystal may be unstable against one.", "The values with spin–orbit coupling rest on a further run, with no atom moved. All the others leave it out.", "The hull is built from a list of measured and predicted phases of these elements, in the same method. Most of those were relaxed by a learned potential and then loosely by DFT, which in a few left the potential's cell as it was.", "In our tests the cohesive energies of 22 transition metals missed by 0.4 eV per atom on average, and a compound carries its elements' errors in proportion.", "The states at the Fermi level are averaged over about 0.1 eV.", "A label such as Sb1 counts that element's sites, in the structure's order.", "The formation energy is relative to fcc Pd (ferromagnetic in r²SCAN, unlike the real metal; the moments lower that metal by about 10 meV per Pd atom), fcc Au and rhombohedral Sb.", "Our list of phases has no other structure of this formula, so none was compared.", "The relaxed crystal is itself among the listed phases, one from the Materials Project."], "values": {"formation_energy_eV_per_atom": -0.28, "energy_above_hull_meV_per_atom": 0, "cohesive_energy_eV_per_atom": 3.29, "band_gap_eV": 0.0, "states_at_fermi_level_per_eV_per_atom": 0.29, "unenhanced_sommerfeld_coefficient_mJ_per_K2_per_mol_of_atoms": 0.68, "density_g_per_cm3": 8.73, "volume_Å3_per_atom": 23.63, "magnetic_order": "none", "formation_energy_with_spin_orbit_eV_per_atom": -0.282, "band_gap_with_spin_orbit_eV": 0.0, "states_at_fermi_level_with_spin_orbit_per_eV_per_atom": 0.3, "dimensions_of_bonding": 3, "is_polar": false, "nearest_neighbours_Å": {"Pd–Sb": 2.69, "Au–Sb": 2.79}, "neighbours": {"Pd": "6 Sb (4 at 2.69 and 2 at 2.72 Å) [octahedron, angles 84 to 96°]", "Au": "6 Sb at 2.79 Å [octahedron, angles 85 to 95°]", "Sb1": "3 Pd at 2.72 Å and 1 Sb at 2.86 Å", "Sb2": "2 Pd at 2.69 Å, 1 Au at 2.79 Å and 1 Sb at 2.85 Å"}, "lowest_mixture_of_other_formulas": [{"formula": "PdSb2", "space_group": "Pa-3", "share_of_atoms": 0.5, "formation_energy_eV_per_atom": -0.344, "structure_is_from": "the Materials Project"}, {"formula": "PdAuSb4", "space_group": "P2_1/c", "share_of_atoms": 0.5, "formation_energy_eV_per_atom": -0.207, "structure_is_from": "Alexandria"}], "energy_above_that_mixture_meV_per_atom": -5}, "structure": {"cell": {"a": 9.287, "c": 11.389}, "sites": [["Pd", "9d", 0.5, 0, 0.5], ["Au", "3b", 0, 0, 0.5], ["Sb", "6c", 0, 0, 0.1255], ["Sb", "18f", 0.0012, 0.2565, 0.6277]], "relaxed_in": "r²SCAN", "before_relaxation": {"source": "a calculated one from the Materials Project", "space_group": "R-3", "cell": {"a": 9.276, "c": 11.406}, "sites": [["Pd", "9d", 0.5, 0, 0.5], ["Au", "3b", 0, 0, 0.5], ["Sb", "6c", 0, 0, 0.1256], ["Sb", "18f", 0.0018, 0.2568, 0.6276]]}}, "notes_on_the_results": {"notes": ["No lower state came from starting with parallel or opposed spins."]}, "run_times": {"relaxation_and_ground_state": ["The learned potential PET-MAD, first guess at the structure, which DFT may not use (12 atoms): 13 s on 4 vCPUs (AMD EPYC).", "r²SCAN single point, 6 runs (12 atoms): from 12 s (108 k-points, light settings) to 22 s (108 k-points, spin-polarised, light settings) on 4 vCPUs (AMD EPYC), summing to 1.7 min.", "r²SCAN single point, 5 runs: from 13 s (12 atoms, 324 k-points) to 51 s (24 atoms, 54 k-points, spin-polarised, light settings) on 16 vCPUs (AMD EPYC), summing to 2.3 min.", "r²SCAN relaxation (12 atoms, 128 k-points, 6 steps): 12 s on 16 vCPUs (AMD EPYC).", "r²SCAN single point with band energies (12 atoms, 196 k-points, bands at 136 k-points): 25 s on 16 vCPUs (Intel Xeon).", "r²SCAN single point with density of states (12 atoms, 81 k-points, 648-point k-mesh for the density of states): 14 s on 16 vCPUs (AMD EPYC).", "r²SCAN+SOC single point with density of states (12 atoms, 81 k-points, 648-point k-mesh for the density of states): 42 s on 16 vCPUs (AMD EPYC).", "Together these used 69 vCPU-minutes."]}}